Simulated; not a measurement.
{"material": "amorphous SiO₂/largely crystalline HfO₂ with an oxide layer of Pr, at 10.9×10¹⁴ cations/cm²", "family": "thinner and thicker dipole layers between amorphous silica and largely crystalline hafnia", "design": {"dopant": "Pr", "codopant": null, "share": 50, "cations": 12}, "added_cations_1e14_per_cm2": {"Pr": 10.88}, "method": "Learned potentials made this structure. NEP89 quenched the two films, and PET-MAD relaxed them, and then, with every mass set to 25 u, melted the middle of the stack at 5000 K, held it at 3200 K for 4.5 ps, cooled it to 1400 K in 9 ps and then to 100 K, and relaxed it. r²SCAN in our DFT code at 500 eV (PAW, Γ point, dipole correction) then relaxed it for up to 12 steps, towards 0.12 eV/Å. Atoms tagged 0 stayed where the potentials put them, and those tagged 2 moved as one body. The undoped stacks' and crystalline oxides' values were calculated beforehand in our DFT code, with the same PAW files. A threshold shift is the vacuum step of a blank, which is the same stack with a layer of HfO₂, less this stack's. The learned potential is poor for open 4f shells, so it melted La in place of Pr, and only the DFT relaxation tells the two apart. There Pr is trivalent, with its 4f electrons held in the core, so their levels are left out of the gap. The blank's layer has as many cations as this one. What HSE06 adds to the blank is taken from a blank with eight. No cell was tested for whether bonds still join the silica to the hafnia.", "check_against_measurements": "At this dose the method failed its check. With La, Al and Y, mean shifts from the blank were 0.37 V off, where predicting no shift gives 0.29, though the three came out in the measured order. From the stack with no layer, which wasn't the check's zero, they were 0.20 V off. The measured values were interpolated or scaled from other doses, and the other elements and quantities are unchecked at this one. No measured shift was compared for Pr.", "limits": "There is no silicon channel, gate metal or fixed charge, and the layer was put at the interface by hand. The potentials have no explicit long-range electrostatics. PET-MAD's energies favour large dipoles more than r²SCAN's do, so it probably exaggerates differences between layers. The slab's free faces can set its gap. The melt's height is fixed by an assumed volume for each oxide, which the added thickness mostly repeats.", "note": "This is one small glass. Its step scatters from glass to glass by 0.6 to 1.2 V, depending on the layer, so only the mean of many is a prediction. A state's shares are as our DFT code divides it among the atoms, and another division would give other shares.", "caution": "Some of these results are doubtful; see the notes after them.", "zero_of_the_shifts": "The blank only adds HfO₂ to HfO₂, which should shift nothing, yet its vacuum step lies 0.41 ± 0.05 V from that of the stack with no layer, for an unknown cause. So the zero of these shifts is unsure by about that much, and those from the blank were mostly more negative than the measured ones.", "threshold_shift_of_all_cells_V": {"mean": -0.858, "standard_error": 0.08, "cells": 127, "mean_from_the_stack_with_no_layer": -0.445}, "r2SCAN": {"vacuum_step_hafnia_less_silica_eV": -1.644, "slab_gap_eV": 2.996, "highest_filled_state_shares": {"Si": 0.0, "O": 0.91, "Hf": 0.0, "Pr": 0.09}, "lowest_empty_state_shares": {"Si": 0.0, "O": 0.4, "Hf": 0.6, "Pr": 0.0}, "threshold_shift_V": 0.06, "largest_force_left_eV_per_angstrom": 0.06, "dopants": {"Pr": {"effective_coordination_number": 5.53, "oxygen_bond_angstrom": 2.428, "share_of_its_oxygens_on_Si": 0.33, "share_of_its_oxygens_on_Hf": 0.44}}, "Si_O_Si_bridges": 44, "oxygens_on_one_Si": 8, "O_O_bonds": 0}, "structure_from_the_learned_potentials": {"cell_angstrom": [10.5, 10.5, 31.0], "elements": "Si Si O O O O O Si O O Si O O O Si O O O Si O O Si Si O O O O Si O O O O Si O Si O Si O Si O O O O O Si O Si Si Si O O Si Si O O O O O O Si O O O O O Si O Si Si O Si O O O O Hf O Hf Hf Hf O O O O O O Hf Hf Hf O O O Hf Hf Hf O O O O O Hf O O O O Hf Hf O O Hf O Hf O O O Hf Hf O O O Hf Hf O O Hf O Hf Hf O Hf O Hf O O O O O O O O O O O O O O Pr O O Pr O Pr Pr O O O O O Pr Pr Pr Pr O O Pr O O Pr Pr O O Pr O O", "tags": "000111010100000011001001000110110001111011011111100000000101101100010110222122122112112112122112112122221111222212121212121111222122111111112222111111111111111111111111111111", "positions_angstrom": [[7.484, 8.54, 6.319], [7.099, 0.85, 6.307], [1.597, 6.34, 5.976], [5.549, 0.39, 12.026], [5.302, 4.563, 12.067], [8.173, 0.174, 11.638], [4.735, 9.194, 8.985], [1.368, 0.34, 12.982], [6.748, 2.186, 5.441], [9.799, 2.741, 11.597], [2.865, 2.581, 6.444], [6.34, 3.605, 7.551], [8.898, 7.745, 6.365], [1.711, 3.65, 6.007], [1.023, 4.974, 6.618], [5.766, 0.5, 7.207], [3.816, 6.61, 11.246], [7.787, 4.863, 12.317], [5.43, 6.338, 6.082], [4.28, 2.982, 5.804], [6.861, 2.508, 11.356], [6.027, 9.98, 8.457], [9.657, 0.68, 8.137], [8.912, 1.832, 13.94], [5.428, 6.012, 7.697], [2.886, 7.628, 7.933], [1.308, 4.886, 8.22], [3.803, 4.985, 11.506], [1.256, 6.389, 10.536], [9.919, 5.189, 6.426], [6.63, 0.416, 9.611], [10.327, 4.185, 13.906], [6.574, 5.019, 8.334], [10.076, 2.051, 8.932], [5.82, 3.424, 6.01], [1.553, 2.852, 10.267], [6.818, 0.88, 11.129], [4.212, 2.128, 13.352], [2.365, 7.375, 11.262], [6.456, 7.503, 5.653], [3.88, 1.75, 10.549], [10.006, 4.623, 9.924], [7.07, 8.876, 7.867], [1.756, 7.586, 12.711], [6.747, 4.152, 11.368], [6.616, 4.75, 9.888], [10.048, 2.72, 13.237], [4.079, 1.165, 12.084], [9.462, 9.83, 11.015], [3.097, 2.569, 8.043], [2.08, 8.963, 5.847], [1.762, 10.338, 6.678], [2.645, 7.499, 6.329], [8.332, 1.097, 7.327], [2.472, 10.2, 8.121], [7.482, 9.965, 5.507], [10.321, 6.966, 8.377], [2.519, 8.681, 10.308], [4.007, 6.961, 5.639], [0.49, 5.772, 9.286], [0.23, 10.433, 11.873], [2.395, 1.121, 5.923], [9.54, 10.112, 9.389], [3.669, 4.278, 10.042], [0.201, 0.15, 7.007], [9.241, 6.435, 7.256], [7.943, 5.784, 7.947], [10.458, 3.038, 10.163], [3.154, 8.936, 8.855], [9.293, 8.308, 11.461], [3.042, 2.832, 9.655], [5.884, 4.93, 5.355], [5.661, 4.139, 23.629], [5.663, 7.639, 23.622], [8.188, 0.646, 23.823], [0.649, 7.593, 21.414], [8.186, 7.644, 23.82], [4.404, 0.639, 25.206], [5.318, 0.612, 21.526], [9.654, 4.141, 25.218], [2.934, 7.636, 23.813], [4.743, 3.976, 15.282], [3.821, 4.525, 20.605], [0.414, 0.652, 23.625], [1.37, 2.391, 21.929], [1.62, 5.871, 22.035], [4.406, 4.137, 25.212], [7.542, 0.587, 17.185], [3.291, 9.055, 19.993], [5.694, 2.391, 25.586], [8.022, 2.35, 18.183], [0.41, 4.139, 23.635], [9.654, 7.642, 25.207], [8.355, 5.554, 19.486], [0.415, 4.322, 21.45], [3.255, 2.385, 25.641], [1.755, 9.447, 21.849], [6.639, 0.631, 19.966], [0.446, 9.394, 25.569], [6.794, 2.392, 21.966], [1.823, 9.39, 24.102], [0.412, 7.638, 23.624], [2.938, 0.642, 23.816], [3.256, 9.387, 25.627], [3.617, 9.197, 18.01], [0.505, 0.511, 21.334], [7.816, 2.362, 20.191], [4.547, 5.808, 17.748], [8.505, 5.897, 25.64], [9.658, 0.643, 25.21], [5.665, 0.649, 23.627], [1.819, 2.389, 24.115], [3.862, 0.606, 19.999], [5.694, 9.39, 25.574], [4.294, 2.348, 21.799], [7.07, 5.892, 24.111], [2.949, 2.568, 20.27], [8.186, 4.142, 23.832], [6.724, 4.164, 19.858], [3.256, 5.892, 25.638], [5.886, 7.7, 21.468], [7.073, 9.394, 24.11], [1.383, 1.032, 19.626], [9.711, 4.861, 18.213], [8.076, 9.532, 20.171], [9.889, 6.157, 20.788], [4.403, 7.636, 25.201], [1.818, 5.886, 24.114], [8.507, 9.393, 25.638], [5.461, 4.114, 21.537], [0.445, 5.894, 25.586], [7.07, 2.393, 24.117], [7.568, 9.392, 18.212], [9.879, 9.132, 20.976], [6.985, 9.453, 21.933], [3.72, 2.938, 18.474], [6.487, 5.843, 22.006], [9.157, 3.736, 20.728], [7.514, 7.558, 20.195], [9.223, 0.933, 20.442], [8.507, 2.392, 25.645], [5.694, 5.891, 25.578], [0.446, 2.389, 25.589], [2.935, 4.138, 23.829], [1.04, 1.925, 13.347], [4.669, 7.424, 15.326], [9.345, 9.804, 14.684], [1.798, 7.678, 19.791], [1.347, 3.838, 19.755], [9.641, 6.42, 12.704], [2.845, 0.151, 12.349], [2.514, 5.582, 18.484], [5.86, 3.976, 17.406], [1.768, 2.183, 16.53], [4.475, 9.281, 21.705], [7.425, 6.091, 17.773], [7.251, 0.021, 15.307], [5.741, 1.578, 16.752], [2.205, 7.673, 14.975], [0.045, 2.334, 17.931], [6.455, 2.235, 14.402], [9.236, 5.618, 15.993], [4.676, 7.573, 19.899], [1.821, 5.637, 16.201], [5.956, 5.842, 14.209], [2.757, 4.714, 12.663], [10.39, 7.536, 14.958], [5.601, 7.74, 17.462], [3.556, 0.961, 17.327], [7.368, 4.171, 15.495], [7.958, 6.833, 14.343], [2.497, 3.689, 14.72], [9.503, 0.525, 16.749], [1.234, 10.0, 14.348]]}, "structure_after_r2SCAN": {"cell_angstrom": [10.5, 10.5, 31.0], "elements": "Si Si O O O O O Si O O Si O O O Si O O O Si O O Si Si O O O O Si O O O O Si O Si O Si O Si O O O O O Si O Si Si Si O O Si Si O O O O O O Si O O O O O Si O Si Si O Si O O O O Hf O Hf Hf Hf O O O O O O Hf Hf Hf O O O Hf Hf Hf O O O O O Hf O O O O Hf Hf O O Hf O Hf O O O Hf Hf O O O Hf Hf O O Hf O Hf Hf O Hf O Hf O O O O O O O O O O O O O O Pr O O Pr O Pr Pr O O O O O Pr Pr Pr Pr O O Pr O O Pr Pr O O Pr O O", "tags": "000111010100000011001001000110110001111011011111100000000101101100010110222122122112112112122112112122221111222212121212121111222122111111112222111111111111111111111111111111", "positions_angstrom": [[7.484, 8.54, 6.319], [7.099, 0.85, 6.307], [1.597, 6.34, 5.976], [5.507, 0.363, 11.993], [5.285, 4.51, 12.016], [8.127, 0.107, 11.637], [4.735, 9.194, 8.985], [1.341, 0.324, 12.98], [6.748, 2.186, 5.441], [9.772, 2.709, 11.558], [2.865, 2.581, 6.444], [6.34, 3.605, 7.551], [8.898, 7.745, 6.365], [1.711, 3.65, 6.007], [1.023, 4.974, 6.618], [5.766, 0.5, 7.207], [3.84, 6.589, 11.204], [7.786, 4.875, 12.259], [5.43, 6.338, 6.082], [4.28, 2.982, 5.804], [6.856, 2.474, 11.387], [6.027, 9.98, 8.457], [9.657, 0.68, 8.137], [8.89, 1.798, 13.884], [5.428, 6.012, 7.697], [2.886, 7.628, 7.933], [1.308, 4.886, 8.22], [3.8, 4.96, 11.421], [1.263, 6.396, 10.524], [9.919, 5.189, 6.426], [6.635, 0.431, 9.593], [10.294, 4.166, 13.848], [6.574, 5.019, 8.334], [10.076, 2.051, 8.932], [5.82, 3.424, 6.01], [1.558, 2.862, 10.258], [6.793, 0.847, 11.123], [4.131, 2.062, 13.32], [2.392, 7.36, 11.247], [6.456, 7.503, 5.653], [3.878, 1.747, 10.521], [10.011, 4.627, 9.927], [7.07, 8.876, 7.867], [1.803, 7.579, 12.696], [6.752, 4.121, 11.344], [6.624, 4.706, 9.869], [10.022, 2.689, 13.193], [4.027, 1.124, 12.038], [9.426, 9.794, 10.997], [3.097, 2.569, 8.043], [2.08, 8.963, 5.847], [1.762, 10.338, 6.678], [2.645, 7.499, 6.329], [8.332, 1.097, 7.327], [2.472, 10.2, 8.121], [7.482, 9.965, 5.507], [10.321, 6.966, 8.377], [2.528, 8.675, 10.307], [4.007, 6.961, 5.639], [0.491, 5.773, 9.285], [0.146, 10.366, 11.948], [2.395, 1.121, 5.923], [9.54, 10.114, 9.388], [3.704, 4.281, 9.947], [0.201, 0.15, 7.007], [9.241, 6.435, 7.256], [7.943, 5.784, 7.947], [10.465, 3.04, 10.152], [3.154, 8.936, 8.855], [9.258, 8.266, 11.39], [3.042, 2.835, 9.638], [5.884, 4.93, 5.355], [5.518, 4.019, 23.271], [5.52, 7.519, 23.265], [8.046, 0.526, 23.466], [0.559, 7.475, 21.044], [8.043, 7.524, 23.462], [4.262, 0.519, 24.849], [5.209, 0.487, 21.156], [9.511, 4.021, 24.86], [2.792, 7.516, 23.456], [4.715, 3.99, 15.055], [3.675, 4.428, 20.343], [0.271, 0.532, 23.267], [1.258, 2.27, 21.593], [1.505, 5.757, 21.689], [4.263, 4.017, 24.854], [7.457, 0.457, 16.901], [3.183, 8.966, 19.581], [5.551, 2.271, 25.228], [7.924, 2.252, 17.863], [0.267, 4.019, 23.278], [9.512, 7.522, 24.849], [8.244, 5.431, 19.185], [0.31, 4.2, 21.094], [3.112, 2.265, 25.283], [1.638, 9.327, 21.502], [6.544, 0.519, 19.61], [0.303, 9.274, 25.212], [6.666, 2.259, 21.622], [1.68, 9.27, 23.744], [0.269, 7.518, 23.267], [2.796, 0.522, 23.458], [3.113, 9.267, 25.27], [3.446, 9.096, 17.577], [0.391, 0.388, 20.984], [7.715, 2.246, 19.858], [4.52, 5.706, 17.493], [8.362, 5.777, 25.282], [9.515, 0.523, 24.852], [5.522, 0.529, 23.269], [1.676, 2.269, 23.757], [3.777, 0.491, 19.591], [5.551, 9.27, 25.216], [4.177, 2.21, 21.443], [6.928, 5.772, 23.754], [2.846, 2.441, 19.921], [8.043, 4.022, 23.474], [6.614, 4.047, 19.535], [3.113, 5.772, 25.28], [5.762, 7.591, 21.105], [6.93, 9.274, 23.752], [1.286, 0.914, 19.295], [9.578, 4.65, 17.942], [7.973, 9.407, 19.836], [9.812, 6.04, 20.416], [4.26, 7.517, 24.844], [1.675, 5.766, 23.756], [8.364, 9.273, 25.28], [5.341, 3.987, 21.19], [0.302, 5.774, 25.228], [6.927, 2.273, 23.759], [7.411, 9.237, 17.902], [9.792, 9.009, 20.588], [6.856, 9.348, 21.583], [3.699, 2.877, 18.201], [6.344, 5.728, 21.656], [9.03, 3.616, 20.475], [7.421, 7.439, 19.91], [9.119, 0.816, 20.112], [8.364, 2.272, 25.288], [5.551, 5.771, 25.221], [0.303, 2.269, 25.231], [2.792, 4.018, 23.471], [1.026, 1.919, 13.293], [4.595, 7.401, 15.073], [9.267, 9.645, 14.45], [1.725, 7.546, 19.434], [1.235, 3.698, 19.405], [9.683, 6.406, 12.638], [2.779, 0.119, 12.267], [2.489, 5.462, 18.253], [5.829, 3.9, 17.122], [1.711, 2.173, 16.286], [4.346, 9.172, 21.332], [7.38, 6.043, 17.487], [7.163, -0.091, 15.049], [5.661, 1.512, 16.451], [2.198, 7.724, 14.958], [-0.06, 2.225, 17.654], [6.404, 2.185, 14.222], [9.175, 5.539, 15.78], [4.602, 7.533, 19.493], [1.768, 5.611, 16.026], [5.95, 5.834, 14.017], [2.684, 4.641, 12.48], [10.351, 7.458, 14.724], [5.539, 7.66, 17.166], [3.495, 0.915, 16.989], [7.326, 4.144, 15.239], [7.926, 6.912, 14.23], [2.46, 3.721, 14.58], [9.419, 0.33, 16.559], [1.234, 9.999, 14.355]]}, "notes_on_the_results": {"known_limit": "Where our DFT code holds a lanthanide's 4f shell in the core, it uses pslibrary's PAW files with an added f projector. That projector was set by agreement with VASP, so a repeat in VASP isn't wholly independent. "}, "run_times": ["melt and quench of 2 cells with the learned potential PET-MAD, 64 runs (174 atoms): 2,315 to 6,805 s each on 4 vCPUs (AMD EPYC, Intel Xeon).", "r²SCAN relaxation in our DFT code, 128 runs (174 atoms): 188 to 1,014 s each on 16 vCPUs (AMD EPYC, Intel Xeon).", "HSE06 single point in our DFT code, 4 runs (174 atoms): 614 to 946 s each on 16 vCPUs (AMD EPYC, Intel Xeon)."]}